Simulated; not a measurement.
{"material": "amorphous Si₅₃H₃₇O₁₀ at 1.941 g/cm³", "family": "covalent amorphous films", "design": {"base": "Si", "second": "O", "second_percent": 10, "third": "H", "third_percent": 37, "fourth": null, "fourth_percent": 0, "packing": 90}, "nominal_atomic_percent": {"H": 37.0, "O": 10.0, "Si": 53.0}, "method": "One cell of this glass, which learned potentials quenched from the melt and DFT then relaxed. One cell's values scatter about the glass's. Springs hindered gas molecules from forming while it was hot, and O from bonding to C or H. The density is an input. So fast a quench leaves far more dangling bonds than a real film has, and the composition may really crystallise or unmix. VASP then calculated the cells in r²SCAN+rVV10 at one k-point, without spin. A cell counts as relaxed if no force is over 0.15 eV/Å. A learned potential proposes how the ions follow a strain or a field, and directions in which it slides are pinned. That can leave one cell's modulus a fifth too high. The moduli are Voigt's averages, an upper bound. Neighbours are counted within 0.4 Å of the sum of their covalent radii but not across four-membered rings, and their means are over the atoms other than hydrogen. The mean bond length averages each kind of bond's median, and leaves out bonds to hydrogen. The formation energy is from the elements' crystals and molecules, whose runs had their own cutoff and k-meshes, with no correction. The electrons' responses are plain r²SCAN's. The spectrum is of independent electrons on a finer mesh, with the empty bands raised by HSE06's shift. The index is at 633 nm, from ε∞ in a finite field, with that spectrum's dispersion. A defect's absorption can pull a cell's index below √ε∞.", "check_against_measurements": {"summary": "Against measurements on deposited films, at their measured densities, this method's mean error, and its root-mean-square error in a change, were: Young's modulus 15% high and 31% (9 cases, and 4 with no value); index 31% high and 76% (10 cases, and 7 with no value); dielectric constant κ 4% low and 23% (13 cases, and 1 with no value). Over amorphous materials of all sorts, they were 1% high and 2% for 50 bond lengths, and 1% high and 13% for 53 coordination numbers. The index did no better than predicting no change. No formation energy or thermal conductivity was compared.", "properties": {"Young's modulus": {"bar": "missed, with an error in a change of 31%, against a bar of 22% and 143% for predicting no change", "least_change_taken_as_resolved": "37%"}, "dielectric constant κ": {"bar": "missed, with an error in a change of 23%, against a bar of 15% and 40% for predicting no change", "least_change_taken_as_resolved": "27%"}, "mean bond length": {"bar": "missed, with an error in a change of 2.7% among films, against a bar of 2% and 22% for predicting no change", "least_change_taken_as_resolved": "4%"}, "mean coordination number": {"bar": "missed, with an error in a change of 13% (15% among films), against a bar of 10% and 69% for predicting no change", "least_change_taken_as_resolved": "17%"}}, "failed": {"refractive index": "an error in a change of 76%, against a bar of 3.5% and 18% for predicting no change"}}, "atoms_in_the_cell": {"H": 50, "O": 13, "Si": 72}, "density_g_per_cm3": 1.941, "youngs_modulus_gpa": 59.623, "mean_coordination": 3.682, "mean_bond_length_angstrom": 2.199, "formation_energy_ev_per_atom": -0.256, "pressure_gpa": 1.581, "bulk_modulus_gpa": 42.8, "shear_modulus_gpa": 23.514, "failures": [], "structure_from_the_learned_potential": {"cubic_cell_side_angstrom": 12.495, "positions_angstrom": {"H": [[10.257, 2.991, 12.283], [6.697, 4.229, 9.37], [12.099, 4.465, 0.138], [10.335, 7.231, 11.947], [0.191, 3.649, 9.786], [8.525, 9.484, 3.032], [8.786, 8.876, 0.313], [7.652, 3.513, 11.663], [3.58, 10.619, 4.243], [7.357, 2.016, 3.498], [7.826, 7.188, 7.435], [2.69, 5.097, 6.924], [11.625, 2.86, 5.809], [1.631, 5.859, 9.858], [10.503, 10.168, 3.767], [8.859, 5.018, 8.412], [7.317, 2.519, 7.797], [8.482, 2.304, 9.873], [9.033, 3.197, 6.285], [7.09, 4.589, 6.604], [4.724, 11.064, 8.601], [5.577, 0.949, 1.667], [5.154, 5.116, 10.962], [7.25, 11.535, 3.149], [11.758, 6.809, 7.544], [8.471, 6.188, 0.01], [2.211, 3.27, 10.495], [4.668, 7.66, 11.888], [0.458, 0.882, 8.412], [11.291, 0.326, 11.488], [9.568, 4.983, 10.703], [10.575, 9.61, 1.513], [9.895, 8.026, 8.258], [6.553, 10.652, 6.417], [12.027, 10.518, 5.344], [7.206, 11.954, 0.814], [7.529, 10.525, 10.787], [6.581, 6.757, 0.307], [11.677, 6.529, 1.062], [4.501, 12.439, 5.924], [0.436, 2.688, 11.979], [5.882, 7.526, 7.415], [5.182, 1.183, 7.667], [0.145, 9.02, 0.353], [11.019, 2.14, 8.928], [12.097, 0.344, 5.95], [7.251, 8.599, 9.357], [9.223, 8.666, 10.448], [7.268, 6.2, 10.6], [9.488, 11.228, 0.454]], "O": [[8.741, 0.922, 11.953], [2.707, 1.735, 8.027], [4.505, 3.617, 7.869], [6.672, 0.569, 10.38], [11.374, 11.352, 8.839], [9.133, 10.297, 7.925], [7.79, 0.429, 5.482], [4.476, 1.908, 9.975], [9.138, 10.762, 5.371], [10.227, 0.513, 4.447], [9.069, 12.365, 9.569], [9.89, 0.171, 7.056], [9.084, 0.625, 2.068]], "Si": [[11.707, 9.339, 6.209], [5.627, 9.194, 1.826], [11.866, 9.698, 11.767], [12.454, 10.226, 8.217], [12.186, 12.15, 1.983], [0.789, 7.868, 5.384], [8.255, 3.811, 2.344], [7.56, 3.188, 6.496], [6.973, 3.492, 0.49], [4.016, 7.993, 3.1], [1.794, 0.322, 8.735], [10.778, 4.061, 0.679], [3.2, 3.035, 0.96], [10.461, 1.0, 2.902], [11.431, 10.008, 2.65], [10.522, 5.362, 4.212], [10.498, 3.354, 2.893], [2.582, 8.888, 6.721], [6.008, 5.446, 1.243], [4.514, 10.113, 9.739], [3.948, 10.717, 1.213], [1.86, 0.162, 11.082], [8.613, 12.38, 0.708], [3.528, 11.921, 3.158], [6.37, 9.537, 5.449], [9.286, 12.359, 5.572], [8.248, 0.968, 10.412], [1.144, 4.934, 3.327], [7.908, 7.881, 6.136], [8.422, 6.453, 4.422], [6.163, 5.481, 9.935], [6.629, 9.411, 10.424], [3.851, 11.532, 11.486], [4.774, 4.671, 4.741], [0.072, 3.642, 6.663], [1.949, 2.223, 6.439], [6.729, 5.181, 3.481], [1.841, 11.108, 7.181], [4.132, 9.205, 5.037], [2.476, 8.928, 1.637], [9.202, 5.676, 1.203], [0.049, 8.564, 9.862], [3.5, 2.709, 4.751], [2.003, 2.706, 2.965], [11.599, 3.502, 8.798], [12.338, 11.964, 12.095], [4.731, 0.751, 4.684], [0.645, 8.49, 3.049], [5.042, 6.7, 8.297], [6.01, 8.171, 12.298], [2.284, 7.02, 0.233], [3.34, 5.788, 3.332], [9.953, 7.18, 2.83], [5.264, 1.966, 0.625], [1.858, 2.436, 11.668], [0.076, 5.582, 5.316], [3.41, 8.209, 8.893], [4.18, 5.009, 6.987], [4.326, 2.119, 8.388], [1.033, 0.211, 5.633], [10.995, 7.179, 8.781], [10.039, 5.131, 9.308], [9.865, 11.683, 8.36], [0.503, 6.535, 1.723], [1.425, 0.414, 3.305], [6.867, 1.638, 4.861], [5.221, 0.895, 11.066], [3.713, 5.331, 1.072], [9.436, 9.548, 6.46], [9.835, 8.617, 11.794], [1.889, 7.235, 10.38], [7.192, 10.063, 3.309]]}}, "structure_relaxed_by_dft": {"cubic_cell_side_angstrom": 12.495, "positions_angstrom": {"H": [[10.26, 3.003, 12.247], [6.709, 4.233, 9.337], [12.156, 4.4, 0.216], [10.383, 7.231, 11.862], [0.229, 3.639, 9.782], [8.464, 9.608, 3.044], [8.811, 8.835, 0.334], [7.65, 3.602, 11.613], [3.202, 10.652, 3.986], [7.215, 1.986, 3.507], [7.926, 7.01, 7.477], [2.751, 5.433, 6.806], [11.676, 2.908, 5.794], [1.562, 5.881, 9.88], [10.434, 10.272, 3.754], [8.93, 5.05, 8.36], [7.378, 2.438, 7.795], [8.526, 2.303, 9.902], [9.005, 3.15, 6.185], [7.048, 4.513, 6.614], [4.798, 11.003, 8.6], [5.576, 0.966, 1.59], [5.066, 4.965, 10.925], [6.989, 11.494, 3.352], [11.864, 6.838, 7.582], [8.51, 6.238, 0.048], [2.205, 3.299, 10.468], [4.667, 7.613, 11.919], [0.472, 0.939, 8.362], [11.29, 0.392, 11.431], [9.578, 4.986, 10.687], [10.55, 9.693, 1.472], [9.929, 7.999, 8.267], [6.374, 10.45, 6.509], [11.982, 10.604, 5.314], [7.208, 11.786, 0.861], [7.49, 10.515, 10.917], [6.642, 6.749, 0.328], [11.74, 6.516, 0.948], [4.366, 12.417, 5.96], [0.434, 2.656, 11.969], [6.077, 7.709, 7.77], [5.191, 1.403, 7.544], [0.202, 9.092, 0.344], [11.072, 2.146, 8.874], [12.1, 0.407, 5.951], [7.318, 8.565, 9.473], [9.257, 8.772, 10.45], [7.187, 6.129, 10.708], [9.532, 11.234, 0.397]], "O": [[8.618, 0.899, 11.989], [2.699, 1.782, 7.97], [4.351, 3.797, 7.875], [6.65, 0.597, 10.291], [11.413, 11.388, 8.846], [9.178, 10.263, 7.984], [7.773, 0.397, 5.473], [4.465, 1.947, 9.895], [9.076, 10.705, 5.43], [10.2, 0.438, 4.45], [9.086, 12.354, 9.605], [9.865, 0.129, 7.065], [9.019, 0.567, 2.09]], "Si": [[11.738, 9.421, 6.201], [5.565, 9.143, 1.93], [11.863, 9.742, 11.782], [0.019, 10.288, 8.207], [12.153, 12.184, 1.965], [0.794, 7.923, 5.388], [8.277, 3.876, 2.322], [7.546, 3.122, 6.486], [7.017, 3.538, 0.457], [3.928, 8.008, 3.187], [1.801, 0.35, 8.678], [10.791, 4.041, 0.681], [3.214, 3.053, 0.897], [10.398, 0.965, 2.912], [11.368, 10.041, 2.647], [10.541, 5.333, 4.184], [10.479, 3.317, 2.895], [2.65, 8.876, 6.694], [5.986, 5.456, 1.259], [4.523, 10.078, 9.746], [3.957, 10.715, 1.167], [1.854, 0.163, 11.032], [8.582, 12.315, 0.717], [3.453, 11.867, 3.132], [6.34, 9.285, 5.572], [9.254, 12.305, 5.587], [8.233, 0.964, 10.414], [1.197, 4.96, 3.3], [8.015, 7.784, 6.218], [8.496, 6.472, 4.418], [6.106, 5.436, 9.961], [6.635, 9.376, 10.503], [3.854, 11.543, 11.449], [4.811, 4.701, 4.708], [0.125, 3.707, 6.644], [1.972, 2.278, 6.376], [6.78, 5.224, 3.499], [1.913, 11.155, 7.116], [4.383, 8.083, 5.451], [2.44, 8.971, 1.656], [9.272, 5.72, 1.219], [0.068, 8.629, 9.87], [3.574, 2.704, 4.713], [2.046, 2.749, 2.931], [11.649, 3.515, 8.774], [12.314, 12.018, 12.069], [4.666, 0.659, 4.69], [0.58, 8.515, 3.032], [5.097, 6.777, 8.347], [5.975, 8.147, 12.393], [2.285, 7.068, 0.242], [3.392, 5.763, 3.217], [10.045, 7.221, 2.834], [5.292, 1.999, 0.553], [1.856, 2.429, 11.619], [0.102, 5.621, 5.274], [3.367, 8.204, 8.907], [4.229, 5.216, 6.906], [4.3, 2.266, 8.32], [1.03, 0.264, 5.59], [11.058, 7.196, 8.794], [10.082, 5.143, 9.301], [9.881, 11.673, 8.392], [0.507, 6.551, 1.712], [1.397, 0.496, 3.251], [6.797, 1.566, 4.878], [5.2, 0.926, 10.986], [3.713, 5.343, 0.956], [9.468, 9.51, 6.516], [9.859, 8.62, 11.796], [1.864, 7.251, 10.405], [7.099, 10.014, 3.452]]}}, "run_times": ["melt and quenches on learned NEPs in LAMMPS, and an anneal on PET-MAD-S 1.6, 6 runs (134 to 136 atoms): 7,243 to 13,864 s each on 4 vCPUs (AMD EPYC).", "r²SCAN+rVV10 relaxation in VASP, 6 runs (134 to 136 atoms): 436 to 3,044 s each on 16 vCPUs (AMD EPYC, Intel Xeon).", "r²SCAN response to a field in VASP, with no result: 148 s on 16 vCPUs (AMD EPYC).", "r²SCAN+rVV10 elastic constants in VASP, 6 runs (134 to 136 atoms): 1,384 to 2,061 s each on 16 vCPUs (AMD EPYC, Intel Xeon).", "HSE06 levels in VASP, 4 runs (134 to 136 atoms): 183 to 653 s each on 16 vCPUs (AMD EPYC).", "r²SCAN optical spectrum in VASP, 4 runs (134 to 136 atoms): 710 to 1,501 s each on 16 vCPUs (AMD EPYC).", "r²SCAN response to a field in VASP, 3 runs (134 to 136 atoms): 1,586 to 4,143 s each on 16 vCPUs (AMD EPYC).", "r²SCAN+rVV10 force constants in VASP, 3 runs (134 to 136 atoms): 741 to 1,419 s each on 16 vCPUs (AMD EPYC)."]}